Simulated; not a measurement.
{"material": "amorphous Si₅₅Ca₃₆Mg₉ oxide", "nominal_atomic_percent": {"Ca": 14.12, "Mg": 3.53, "O": 60.78, "Si": 21.57}, "how_its_cells_were_made": "The learned potential PET-MAD-S 1.6 cooled 6 melts of about 100 atoms (starting temperature 3500 to 4100 K) at 76 to 91 K/ps, with its pressure corrected to DFT's, to 45% of their starting temperature, and then to 300 K in a few ps. VASP, in r²SCAN+rVV10 without spin, then relaxed each glass's atoms and volume at 0 K. Springs kept the hot anions from pairing. So fast a quench leaves more disorder than a real glass has, and the composition may really crystallise or unmix.", "cell": "Number 6 of 6. One cell's values scatter about the glass's.", "atoms_in_the_cell": {"Ca": 14, "Mg": 3, "O": 61, "Si": 22}, "structure": {"method": "A learned potential's quench, last relaxed in r²SCAN+rVV10 by our DFT code.", "cubic_cell_side_angstrom": 11.087, "positions_angstrom": {"Ca": [[8.69, 4.58, 6.27], [2.13, 9.84, 0.7], [10.08, 3.49, 10.03], [2.55, 7.16, 4.28], [4.6, 0.82, 2.01], [7.71, 9.41, 0.19], [3.33, 7.95, 9.45], [0.76, 4.35, 2.87], [4.72, 3.68, 10.28], [6.96, 6.01, 0.39], [5.19, 5.02, 3.76], [6.72, 1.66, 6.02], [0.66, 8.77, 6.81], [5.78, 6.08, 7.54]], "Mg": [[7.33, 1.24, 10.67], [6.61, 9.68, 8.28], [10.37, 6.67, 1.21]], "O": [[2.78, 5.32, 2.76], [9.05, 0.81, 2.57], [10.32, 0.12, 6.6], [9.9, 5.33, 4.26], [10.24, 7.31, 8.78], [4.7, 6.73, 5.47], [4.52, 7.08, 2.78], [1.8, 9.27, 4.76], [1.37, 2.9, 10.69], [1.26, 4.99, 9.18], [2.04, 7.22, 7.72], [5.46, 8.46, 7.25], [4.35, 2.81, 3.47], [6.7, 2.53, 9.4], [6.46, 5.07, 9.52], [8.84, 0.02, 10.32], [7.78, 8.33, 9.11], [7.61, 10.85, 7.1], [4.4, 9.4, 4.99], [0.35, 0.48, 10.89], [9.34, 3.37, 2.96], [8.71, 5.69, 1.84], [10.81, 9.81, 9.15], [2.12, 2.78, 4.99], [0.32, 7.1, 5.43], [6.58, 3.93, 7.11], [4.34, 1.79, 5.96], [7.36, 4.75, 4.1], [3.58, 7.27, 0.61], [4.55, 1.46, 10.85], [8.8, 10.13, 4.84], [2.45, 2.22, 7.63], [0.35, 6.79, 2.84], [3.18, 0.48, 4.08], [9.81, 8.2, 0.15], [6.78, 0.47, 1.3], [9.17, 7.76, 3.87], [2.92, 4.87, 0.24], [2.77, 10.86, 6.58], [3.48, 10.14, 10.01], [8.1, 6.52, 7.17], [2.34, 0.95, 1.38], [0.12, 2.82, 6.67], [0.07, 2.26, 1.75], [0.21, 5.02, 0.53], [6.62, 0.77, 3.92], [6.78, 8.34, 4.87], [3.78, 5.53, 8.64], [4.09, 9.62, 1.83], [2.01, 4.72, 6.71], [7.69, 9.63, 2.68], [9.36, 8.83, 6.98], [5.14, 5.02, 1.29], [8.77, 4.12, 8.55], [6.13, 10.6, 9.91], [10.34, 1.47, 8.72], [8.8, 2.53, 0.48], [1.23, 8.12, 10.45], [8.79, 2.25, 6.43], [4.59, 0.73, 8.3], [6.09, 8.0, 0.78]], "Si": [[7.5, 0.23, 2.72], [10.1, 1.68, 7.08], [8.06, 8.9, 4.08], [1.48, 4.56, 10.73], [3.7, 5.79, 1.47], [3.52, 1.07, 7.2], [8.78, 7.66, 8.04], [10.29, 0.16, 9.75], [3.01, 10.24, 5.04], [8.67, 4.84, 3.21], [1.14, 1.64, 0.65], [10.5, 6.88, 4.17], [7.18, 3.85, 8.65], [4.7, 8.16, 1.57], [5.33, 8.22, 5.65], [1.68, 3.16, 6.53], [4.64, 0.17, 9.89], [10.8, 8.33, 9.96], [8.94, 10.3, 6.43], [3.52, 2.02, 4.53], [2.29, 5.67, 8.04], [9.49, 2.19, 1.87]]}}, "density": {"method": "The volume that VASP's r²SCAN+rVV10 gave after the learned potential's quench.", "known_error": "It was 4% from the measured density (root mean square) in 45 oxide glasses and dense films.", "g_per_cm3": 2.71}, "thermal_conductivity": {"method": "Calculated by the harmonic theory of Allen and Feldman, in r²SCAN+rVV10 without spin, by our plane-wave PAW DFT code. That relaxed the cell's atoms again at its volume, to 0.003 eV/Å, and found its force constants by perturbation theory, at 500 eV and Γ. They were interpolated to 4×4×4 wavevectors, with the long-ranged forces of the Born charges. A mode's diffusivity sums its couplings to the others by the heat flux, and we gave that sum's delta function a Gaussian's standard deviation of 1.3 meV, which is four spacings of the lower half of the modes. The modes have Bose–Einstein statistics, and the structure is frozen at every temperature. Anharmonicity, the long free paths of sound waves, any electrons' heat and a film's interfaces are left out.", "known_error": "It usually reads low, and it failed its check on films. For about 55 bulk oxide glasses at room temperature, it gave a median 0.8 of the measured value, and 0.65 to 1.1 for eight in ten. About a quarter of those were measured as diffusivities, which we multiplied by our own heat capacities. For 19 oxide and nitride films the median was 0.8 too, but that range was 0.5 to 1.6, and it predicted the changes between one laboratory's films no better than assuming none. In–Zn and In–Ga–Zn oxides read 0.45 to 0.75, and no oxide of Hf or Zr could be checked. Other temperatures are nearly unchecked, and the cold values can be much lower still, as Si₃N₄'s was at 100 K.", "at_300_k_w_per_m_k": 0.821, "along_x_y_and_z_at_300_k_w_per_m_k": [0.825, 0.93, 0.708], "by_temperature_w_per_m_k": {"100 K": 0.452, "150 K": 0.607, "200 K": 0.706, "250 K": 0.773, "300 K": 0.821, "400 K": 0.885, "500 K": 0.924, "600 K": 0.949}}, "dielectric_response": {"method": "Perturbation theory in r²SCAN+rVV10 by our DFT code, on a shifted 2×2×2 mesh, with the ions' part from the harmonic modes at Γ. One soft mode can dominate that part in a cell.", "known_error": "These weren't themselves checked against measurements. In 356 oxide cells both constants were a median 2% above those of a method in VASP, whose static constant erred by about 25% against measured oxides. That one was 1.6 to 1.8 times too high for five of nine films with much La or Zr, and only 0.4 to 0.6 of the four highest measured constants, those of Nb₂O₅, SrTa₂O₆, LaLuO₃ and a bismuth borate.", "electronic_dielectric_constant": 2.58, "static_dielectric_constant": 7.38, "mean_born_charges_e": {"Ca": 2.35, "Mg": 1.96, "O": -1.74, "Si": 3.06}}, "run_times": ["r²SCAN+rVV10 relaxation, perturbation theory with a field and Allen–Feldman sums in our DFT code (100 atoms): 458 s on 16 vCPUs (AMD EPYC)."]}